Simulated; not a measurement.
{"formula": "NaAl11O17", "space_group": "P6_3/mmc", "property": "relaxed structure and ground state", "method": {"name": "AM05", "program": "VASP 6.6.1", "in_general": "The crystal is relaxed with density functional theory in VASP, a plane-wave PAW code, using AM05, a GGA functional, with spin. DFT starts from a learned potential's guess (PET-MAD or PET-OMat) where that lies near the starting structure, and from the starting structure too where the guess goes far. A few collinear magnetic orders are tried wherever a moment survives, and the relaxation keeps the starting symmetry unless such an order lowers it. All this is at 0 K, for perfectly ordered crystals, without zero-point energy, spin–orbit coupling, a Hubbard U or long-range dispersion forces. VASP gives the energies, forces and stresses, and our own optimiser moves the atoms and the cell, with the stress corrected for the finite cutoff.", "caveats": ["Real β-alumina has extra Na and O, disordered in its conducting planes. This is the ideal NaAl₁₁O₁₇."]}, "values": {"volume_Å3_per_atom": 10.68, "density_g_per_cm3": 3.17, "band_gap_eV": 4.69, "least_direct_gap_eV": 4.69, "magnetic_order": "none"}, "structure": {"cell": {"a": 5.616, "c": 22.669}, "sites": [["Na", "2c", "1/3", "2/3", 0.25], ["Al", "2a", 0, 0, 0], ["Al", "4f", "1/3", "2/3", 0.5249], ["Al", "4f", "1/3", "2/3", 0.6753], ["Al", "12k", 0.1674, 0.3348, 0.1065], ["O", "2d", "1/3", "2/3", 0.75], ["O", "4e", 0, 0, 0.1414], ["O", "4f", "1/3", "2/3", 0.0553], ["O", "12k", 0.157, 0.314, 0.5498], ["O", "12k", 0.4966, 0.9932, 0.1458]], "relaxed_in": "AM05", "starting_structure": "a calculated one from the Materials Project", "before_relaxation": {"space_group": "P6_3/mmc", "cell": {"a": 5.591, "c": 22.546}, "sites": [["Na", "2c", "1/3", "2/3", 0.25], ["Al", "2a", 0, 0, 0], ["Al", "4f", "1/3", "2/3", 0.525], ["Al", "4f", "1/3", "2/3", 0.6754], ["Al", "12k", 0.1675, 0.335, 0.1068], ["O", "2d", "1/3", "2/3", 0.75], ["O", "4e", 0, 0, 0.1415], ["O", "4f", "1/3", "2/3", 0.0554], ["O", "12k", 0.1571, 0.3142, 0.5499], ["O", "12k", 0.4968, 0.9936, 0.1459]]}}, "notes_on_the_results": {"notes": ["Relaxed NaAl₁₁O₁₇: space group P6_3/mmc, 58 atoms in the primitive cell, 10.68 Å³ per atom, 3.17 g/cm³", "Neighbours: Na has 9 O (6 at 2.85 and 3 at 3.24 Å). Al1 and Al4 have 6 O at 1.81 to 2.04 Å [AlO₆ octahedron, uneven bonds, angles 81 to 101°]. Al2 has 4 O (3 at 1.81 and 1 at 1.82 Å) [AlO₄ tetrahedron]. Al3 has 4 O (1 at 1.69 and 3 at 1.78 Å) [AlO₄ tetrahedron]. O1 has 2 Al at 1.69 Å (180° apart) and 3 Na at 3.24 Å. O2 has 3 Al at 1.81 Å. O3 and O4 have 4 Al at 1.81 to 2.04 Å. O5 has 3 Al (1 at 1.78 and 2 at 1.83 Å) and 1 Na at 2.85 Å. The shortest Al–Al distance is 2.80 Å and Na–Al 3.63 Å.", "Elemental O couldn't be calculated in AM05, so there is no formation energy.", "Magnetism: no moments survive from a start with parallel spins.", "Band gap (AM05): 4.69 eV, direct, at Γ."]}, "run_times": {"this_calculation": ["The learned potential PET-MAD, first guess at the structure, which DFT may not use (58 atoms): 25 s on 4 vCPUs (AMD EPYC).", "VASP, AM05 single point (58 atoms, 16 k-points, spin-polarised, light settings): 33 min on 32 vCPUs (AMD EPYC).", "The learned potential PET-OMat, finite-difference Hessian to precondition DFT's relaxation, 2 runs (58 atoms): 16 to 17 s each on 4 vCPUs (AMD EPYC).", "VASP, AM05 relaxation, 2 runs (58 atoms): 19 min (16 k-points, 4 steps) and 57 min (54 k-points, 3 steps) on 32 vCPUs (AMD EPYC).", "VASP, AM05 single point with band energies (58 atoms, 16 k-points, bands at 27 k-points): 5.5 min on 32 vCPUs (AMD EPYC).", "Together these used 61 vCPU-hours."]}}